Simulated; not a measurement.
{"formula": "TbFe3(BO3)4", "space_group": "P3_121", "property": "relaxed structure and formation energy", "method": {"name": "r²SCAN+U (U = 2.5 eV on Fe)", "program": "our DFT code", "known_error": "On oxides and halides with a U in our tests, it missed measured formation enthalpies by 0.03 eV per atom and volumes by 1% on average. Its competing phases and elements may have used any of our builds. Put on one zero, their energies agreed within 0.13 meV per atom in nine of ten, but about one magnetic run in fifty ended in another state."}, "notes": ["The hull is built from a list of measured and predicted phases of these elements, in the same method. Most of those were relaxed by a learned potential and then loosely by DFT, which in a few left the potential's cell as it was.", "The energies of the metals with a U, and of O₂, F₂ and Cl₂, each have a shift that is fitted to measured formation enthalpies.", "A label such as Fe1 counts that element's sites, in the structure's order.", "Tb is calculated as trivalent, with its 4f electrons held in the core, so their moment and levels are left out. Its PAW file is pslibrary's, regenerated with an added f projector that was set by agreement with VASP.", "Holding 4f in the core leaves false steps in formation energy from one lanthanide to the next. In our tests against measurement, and relative to La₂O₃, the sesquioxides in plain r²SCAN are bound too weakly by 0.4 eV for each Pr, 0.25 for Nd and 0.1 for Sm, and too strongly by up to 0.1 for Tb to Er and 0.2 for Tm. Gd's and Lu's, with 4f in the valence, are 0.15 and 0.2 too weak on that scale. The steps are smaller in alloys. The energy above the hull mostly cancels these steps. A frozen 4f shell overstates the lanthanides' contraction. In our r²SCAN tests against measured cells, insulators' volumes were typically 2% too large with Pr or Nd and 1 to 2% too small with Dy to Tm, against 0.5% too large with Y, La or Lu. Tb's filled 4f level can really lie above the anions' bands, and narrow the gap greatly. Tb₂O₃'s measured optical gap is 3.8 eV (quoted by Gillen et al., arXiv:1208.0503), while in our test HSE06 gave 5.1 with Tb's 4f shell frozen.", "Its gap is called direct or indirect in the zone of the magnetic cell, which is twice as large as the crystal's primitive cell and folds its bands.", "In our tests on oxides, the gap in r²SCAN with a U missed measured ones by 0.5 eV on average, and was about as often too wide as too narrow.", "r²SCAN+U can choose the wrong magnetic order, or give one to a crystal that really has none."], "structure": {"cell": {"a": 9.535, "c": 7.578}, "sites": [["Tb", "3a", 0.3352, 0, "1/3"], ["Fe", "3a", 0.8835, 0, "1/3"], ["Fe", "6c", 0.2107, 0.663, 0.9869], ["B", "3b", 0.3317, 0, "5/6"], ["B", "3b", 0.7784, 0, "5/6"], ["B", "6c", 0.127, 0.6775, 0.4829], ["O", "3b", 0.1877, 0, "5/6"], ["O", "3b", 0.9221, 0, "5/6"], ["O", "6c", 0.0053, 0.5313, 0.8534], ["O", "6c", 0.1224, 0.8171, 0.5113], ["O", "6c", 0.1452, 0.4747, 0.1562], ["O", "6c", 0.1471, 0.7852, 0.1467], ["O", "6c", 0.2793, 0.699, 0.4544]], "relaxed_in": "r²SCAN+U (U = 2.5 eV on Fe)", "before_relaxation": {"source": "a calculated one from the Materials Project", "space_group": "P3_121", "cell": {"a": 9.621, "c": 7.662}, "sites": [["Tb", "3a", 0.3351, 0, "1/3"], ["Fe", "3a", 0.8849, 0, "1/3"], ["Fe", "6c", 0.2125, 0.6634, 0.9885], ["B", "3b", 0.3318, 0, "5/6"], ["B", "3b", 0.7779, 0, "5/6"], ["B", "6c", 0.1243, 0.6763, 0.4855], ["O", "3b", 0.1881, 0, "5/6"], ["O", "3b", 0.9216, 0, "5/6"], ["O", "6c", 0.0089, 0.5343, 0.8517], ["O", "6c", 0.1221, 0.8172, 0.5113], ["O", "6c", 0.1447, 0.4746, 0.1577], ["O", "6c", 0.1472, 0.7853, 0.1482], ["O", "6c", 0.2755, 0.6945, 0.4613]]}}, "values": {"formation_energy_eV_per_atom": -2.503, "energy_above_hull_meV_per_atom": 18, "band_gap_eV": 2.69, "gap_is_direct": true, "least_direct_gap_eV": 2.69, "density_g_per_cm3": 4.69, "volume_Å3_per_atom": 9.94, "magnetic_order_without_4f_moments": "antiferromagnetic", "kind_of_order_is_decided_in_this_method": true, "net_moment_without_4f_moments_μB_per_formula_unit": 0.0, "dimensions_of_bonding": 3, "is_polar": false, "nearest_neighbours_Å": {"B–O": 1.36, "Fe–O": 1.97, "Tb–O": 2.32}, "neighbours": {"Tb": "8 O (6 at 2.32 to 2.40 and 2 at 2.80 Å) [2 more O at 3.16 Å]", "Fe1 and Fe2": "6 O at 1.97 to 2.08 Å [FeO₆ octahedron, angles 75 to 104°]", "B1, B2 and B3": "3 O at 1.36 to 1.38 Å", "O1, O2 and O5": "1 B at 1.37 to 1.38 Å and 2 Fe at 2.01 to 2.05 Å", "O3, O4 and O6": "1 B at 1.36 to 1.38 Å, 1 Fe at 1.97 to 1.99 Å (B–O–Fe 127 to 136°) and 1 Tb at 2.32 to 2.40 Å", "O7": "1 B at 1.38 Å, 2 Fe at 2.05 and 2.08 Å and 1 Tb at 2.80 Å"}, "shortest_distances_of_other_pairs_Å": {"Tb–B": 2.93, "Fe–Fe": 3.18, "Tb–Fe": 3.66}, "lowest_mixture_of_other_formulas": [{"formula": "TbB3O6", "space_group": "Pnma", "share_of_atoms": 0.5, "formation_energy_eV_per_atom": -3.092, "structure_is_from": "the Materials Project"}, {"formula": "Fe2O3", "space_group": "R-3c", "share_of_atoms": 0.25, "formation_energy_eV_per_atom": -1.703, "structure_is_from": "the Materials Project"}, {"formula": "FeBO3", "space_group": "R-3c", "share_of_atoms": 0.25, "formation_energy_eV_per_atom": -2.195, "structure_is_from": "the Materials Project"}], "energy_above_that_mixture_meV_per_atom": 18}, "measured": ["The measured magnetic order of its Tb atoms is antiferromagnetic, at 2 K, by neutron diffraction, on a powder (Ritter et al., Journal of Physics: Condensed Matter, 2007). The calculation holds the 4f electrons of Tb in the core, and so leaves out their moments. Where those moments order, they can change the other spins' order too, so the calculated order may be one that the real crystal has only when it is warmer.", "The measured ordered moment of its Fe atoms is about 4.4 μB, at 2 K, by neutron diffraction, on a powder (Ritter et al., Journal of Physics: Condensed Matter, 2007).", "The measured ordered moment of its Tb atoms is about 8.6 μB, at 2 K, by neutron diffraction, on a powder (Ritter et al., Journal of Physics: Condensed Matter, 2007). The calculation holds the 4f electrons of Tb in the core, and so leaves out their moments.", "The measured Néel temperature of its Fe atoms is about 40 K, by specific heat and magnetisation, on a single crystal (Popova et al., arXiv:0704.3041, 2007).", "The measured direction of the moments is along c, at 2 K, by neutron diffraction, on a powder (Ritter et al., Journal of Physics: Condensed Matter, 2007). The calculation holds the 4f electrons of Tb in the core, and so leaves out their moments.", "A real order can be non-collinear, or repeat over a longer distance than any of the few arrangements that are calculated.", "An ordered moment that is measured by neutrons includes the orbital part, and in an antiferromagnet is lowered by zero-point fluctuations of the spins, while a calculated one is the spin within a sphere."], "notes_on_the_results": {"notes": ["DFT reaches this structure both by itself and after a learned potential has taken the relaxation's first steps. No distortion of lower symmetry was looked for, except any that an order of spins or orbitals brings, so the crystal may be unstable against one.", "Through its 8 O, Tb shares edges with 2 Fe and 2 B, and corners with 6 Fe and 4 B. Through its 6 O, Fe1 shares edges with 2 Fe, and corners with 2 Tb and 6 B. Through its 6 O, Fe2 shares edges with 1 Tb and 2 Fe, and corners with 2 Tb and 6 B. Through its 3 O, B1 shares corners with 6 Fe. Through its 3 O, B2 shares corners with 2 Tb and 4 Fe. Through its 3 O, B3 shares an edge with 1 Tb, and corners with 1 Tb and 4 Fe.", "The formation energy is relative to hcp Tb (taken without spin, though weak 5d moments would lower that metal by about 20 meV per atom in r²SCAN with 4f frozen), Fe's fitted energy, α-rhombohedral B and O₂'s fitted energy.", "Another structure of this formula, one from the Materials Project in space group R32, lies 2 meV per atom above the crystal, which counts as a tie, and has nearly the same volume.", "The relaxed crystal is itself among the listed phases, one from the Materials Project, and the Materials Project or the COD lists a sample in its space group.", "Occupations of the d shells' natural orbitals, out of 1 for each spin, with U = 2.5 eV on Fe: Fe1, majority 1.00 × 3, 0.99 × 2 and minority 0.24 × 2, 0.08, 0.07, 0.06; Fe2, majority 1.00 × 3, 0.99 × 2 and minority 0.24 × 2, 0.09, 0.08, 0.06."]}, "run_times": {"relaxation_and_ground_state": ["The learned potential PET-OMat, first guess at the structure, which DFT may not use (60 atoms): 13 s on 4 vCPUs (AMD EPYC).", "Our DFT code, r²SCAN+U single point, 64 runs (spin-polarised): from 8 s (60 atoms, 12 k-points, light settings) to 94 s (120 atoms, 36 k-points) on 16 vCPUs, summing to 33 min.", "Our DFT code, r²SCAN+U single point (60 atoms, 12 k-points, light settings): 47 s on 4 vCPUs (Intel Xeon).", "Our DFT code, r²SCAN+U relaxation, 4 runs (spin-polarised): from 30 s (60 atoms, 18 k-points, 5 steps) to 75 s (60 atoms, 18 k-points, 8 steps) on 16 vCPUs, summing to 3.2 min.", "Our DFT code, r²SCAN+U single point with band energies, 3 runs (120 atoms, 36 k-points, spin-polarised): from 2.9 min (bands at 9 k-points) to 8.8 min (bands at 37 k-points) on 16 vCPUs (Intel Xeon), summing to 18 min.", "Together these used 14 vCPU-hours."]}}